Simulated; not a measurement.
{"property": "binding of a point defect to a dislocation", "host": "BN", "host_structure": "zinc-blende", "dislocation": "perfect screw dislocation", "burgers_vector": "1/2⟨110⟩, 2.55 Å long", "line": "⟨110⟩", "form": "another bonding, which relaxed from the start 'shuffle set, in the middle of a six-membered ring' (rings as seen along the line)", "defect": "Ca in place of B", "series": ["Substitutes for B, and its vacancy, at the perfect screw dislocation (glide set) in c-BN, by defect", "Ca in place of B at the dislocations of c-BN, by dislocation"], "definition": "The defect's energy in the perfect crystal less that at its best place found at the core, each over the same cell without it, so that a positive value means attraction. The defect is defined by the atoms added and removed, and may take any shape. The main value has the Fermi level at the middle of each method's own gap, and on each side the charge that HSE06 makes stable there, among those found. The cores' own bands keep their filling.", "cell": "A periodic cell of 576 atoms, 10.2 Å long along the line, has two straight dislocations of opposite sign. Each lies 13 Å from the nearest other, and the cell was strained to cancel its mean stress, except along the line. They were begun undissociated, and the cell is too small for widely split partials. One dislocation takes the defect.", "method": "Plane-wave PAW DFT in our DFT code, at 0 K, with no vibrations or spin–orbit coupling. Every run has a cutoff of 330 eV (the middle of its fade, and below the program's default for many elements) and Gaussian smearing of 0.01 eV. r²SCAN relaxed the structures, at its own lattice. The values in HSE06 and a dielectric-dependent r²SCAN hybrid (22.4% exact exchange, which is 1/ε∞ in r²SCAN) are single points on those. Each supercell's energy follows our DFT code's search for lower electronic states, magnetic ones included. The reference is a perfect supercell of 576 atoms with the same length along the line. Forces are under 0.02 eV/Å, at the k-point (¼, ¼, ¼). Charged cells have Kumagai and Oba's correction, with r²SCAN's static permittivity (a mean of 6.9), and the two cells are aligned by the potential at the atoms farthest from the cores. A charge counts only where our own test finds its carriers bound to the defect, and not spread through the cell or along a core. A carrier that only a hybrid's own relaxation would trap is missed.", "search": "At the core the learned potential PET-MAD made 53 relaxations, from unlike sites and from random leaps. At each charge of the main search another learned potential relaxed 31 starts. DFT relaxed 8 structures: the lowest of those and some sites picked for their strain or bonding, and at other charges its own lowest. The perfect crystal was searched likewise, with 5 in DFT.", "known_errors": "This kind of calculation missed its small check against measurements. In Si, r²SCAN binds neutral O 44% and neutral B 90% more strongly than measured, and neutral Au 53% more weakly, though measurements average over sites. A weaker check of sites, mostly against images of nitride alloys, passed with 9 of 10: in eight cases in GaN, AlN and diamond (four from one experiment) r²SCAN puts the solute on the observed side of the core, as its size alone would, and in GaN it picks the dislocation that gathers more Al, but not the one that gathers more Mg. Binding energies in other hosts, and the charge levels, are unchecked. In 15 repeats, a cell with 1.8 times the atoms changed r²SCAN's binding by 0.025 eV (3%) on average, and by up to 0.08 eV (20%) for a charged dopant in GaAs. In 5, a longer line changed it by 0.016 eV (1%) on average. In 29 random cases, two searches from different seeds, one twice as wide and neither with exchanges of atoms, gave main values within 0.05 eV in 25. For a vacancy and an interstitial in SiC they differed by 0.6 and 0.7 eV (19 and 66%). In 6 cases the energy at some charge differed by over 0.1 eV, so the other charges and the levels are less sure. On 67 bindings in 14 semiconductors, r²SCAN in VASP differed by 0.024 eV (2%) on average, and at most by 0.18 eV (43%), for Cu in InP. That leaves out five in which VASP ended in another spin state, and those in which it gave no value. In 58 tests of r²SCAN, PBEsol and RPBE on small cells, these settings gave forces within 0.5% of those at 600 eV with the default cores.", "charge": {"at_the_core": -1, "in_the_perfect_crystal": -1}, "binding_energy_eV": {"r²SCAN": 3.31, "HSE06": 3.29, "dielectric-dependent r²SCAN hybrid": 3.4}, "agreement": "All find attraction. They span 0.11 eV, or 3% of their mean size.", "by_charge": {"+2": {"r²SCAN at the core": "not calculated", "r²SCAN in the perfect crystal": "4 N at 1.97–2.00 Å, 1.0 μB, and metastable, as freeing carriers to a band gains 0.38 eV"}, "+1": {"r²SCAN at the core": "not calculated", "r²SCAN in the perfect crystal": "4 N at 1.95–2.02 Å, 2.0 μB"}, "0": {"r²SCAN at the core": "leaves holes in a band", "r²SCAN in the perfect crystal": "4 N at 1.93–2.00 Å, 1.0 μB"}, "−1": {"r²SCAN at the core": "5 N + 3 B at 1.99–2.44 Å, 0.0 μB", "r²SCAN in the perfect crystal": "4 N at 1.96–1.97 Å, 0.0 μB", "binding_eV": {"r²SCAN": 3.31, "HSE06": 3.29}}}, "charge_levels": {"about": "Transitions between the charges that count, in eV above the perfect crystal's valence edge, so with no shallow, hydrogen-like ones. HSE06 has only the charges that r²SCAN makes stable, or nearly so, in or near its gap, at the core or in the crystal. The core's are given only within the window in which the clean core stays neutral, as judged by the clean array's bands and by opening or forming a bond to trap two carriers, with like trials of one.", "r²SCAN": {"crystal's_gap": 5.0, "in_the_perfect_crystal": {"+1/0": 0.22, "0/−1": 1.07}, "window": [1.66, 3.68], "at_the_core": "none found", "binding_eV_with_the_Fermi_level_at_the_window's_ends": [3.31, 3.31]}, "HSE06": {"crystal's_gap": 5.79, "in_the_perfect_crystal": {"+1/0": 0.57, "0/−1": 1.39}, "window": [1.71, 4.51], "at_the_core": "none found", "binding_eV_with_the_Fermi_level_at_the_window's_ends": [3.29, 3.29]}}, "by_place": {"about": "r²SCAN's binding at each unlike place that it relaxed, with the charge −1 there and in the perfect crystal.", "columns": ["x from the core's middle (Å)", "y", "the clean site's volume (% over the crystal's)", "nearest atoms", "binding (eV)"], "rows": [[0.9, 2.3, 4.6, "5 N + 3 B at 1.99–2.44 Å", 3.31], [-2.6, 0.2, -1.1, "4 N + 2 B at 1.99–2.36 Å", 2.77], [1.7, 0.3, 1.1, "4 N + 1 B at 1.95–2.37 Å", 2.01], [-0.5, 0.3, 11.2, "5 N + 2 B at 1.84–2.30 Å", 1.2], [6.4, -6.0, 0.3, "4 N at 1.95–1.97 Å", 0.19, "between the dislocations"]]}, "structures_in_r²SCAN": {"about": "Of the main states. Atoms are given in Å from the guest, with z along the line, and at the core y normal to {111}. The crystal's nearest neighbours are 1.56 Å apart. A Löwdin charge depends on its basis, and suits only a comparison of the two places.", "clean_core": {"period_ang": 2.55, "in_5.11_ang_of_line": {"rings_of_3_4_5_or_7_atoms": {}, "atoms_without_their_four_usual_neighbours": {"B bonded to 3 N": 2, "N bonded to 3 B": 2}}, "shortest_and_longest_bonds_ang": {"B–N": [1.35, 1.72]}, "least_and_greatest_bond_angle_deg": [99, 122]}, "at_the_core": {"ang_from_the_core's_middle": 2.5, "clean_site's_Voronoi_volume_percent_over_the_crystal's": 4.6, "clean_site's_neighbours": {"N": 4}, "electron's_potential_energy_at_the_clean_site_over_the_far_atoms'_eV": -0.28, "nearest_atoms": "5 N + 3 B at 1.99–2.44 Å", "ang_off_its_site": 0.47, "host_atoms_that_moved_over_0.3_bonds": 1, "Lowdin_charge_e": 1.89, "moment_added_to_the_cell_muB": 0.0, "charge_correction_eV": 0.15, "atoms": ["Ca 0.00 0.00 0.00", "N 1.21 -0.70 -1.42", "N 0.09 1.94 0.59", "N 0.95 -0.55 1.71", "N -1.75 -0.48 0.93", "N -1.43 -0.46 -1.74", "B -2.30 0.10 -0.35", "B 0.35 -0.01 -2.33", "B -0.68 2.26 -0.59", "B 0.95 -2.05 1.26", "N 0.17 1.56 -2.09", "B -1.59 -1.91 1.09", "B 2.47 -0.02 -1.15", "B 1.56 2.20 0.43", "N -2.17 1.66 -0.47", "B 2.33 0.03 1.53", "B 1.07 -2.16 -1.46"]}, "in_the_perfect_crystal": {"nearest_atoms": "4 N at 1.96–1.97 Å", "ang_off_its_site": 0.03, "host_atoms_that_moved_over_0.3_bonds": 0, "Lowdin_charge_e": 1.9, "moment_added_to_the_cell_muB": 0.0, "charge_correction_eV": 0.15, "atoms": ["Ca 0.00 0.00 0.00", "N -1.84 -0.68 0.00", "N 0.03 1.96 0.00", "N 0.96 -0.68 -1.58", "N 0.96 -0.68 1.58", "B -2.27 -0.06 -1.27", "B -0.70 2.16 -1.27", "B -2.27 -0.06 1.27", "B -0.70 2.16 1.27", "B 0.08 -0.06 -2.60", "B 0.08 -0.06 2.60", "B 1.50 2.16 0.00", "B -1.53 -2.13 0.00", "B 2.28 -0.05 -1.34", "B 2.28 -0.05 1.34", "B 0.81 -2.13 -1.34", "B 0.81 -2.13 1.34"]}}, "run_times": ["r²SCAN relaxation of the host alone in the dipole's cell, with a search for lower electronic states, in our DFT code (576 atoms): 15 s on one H100.", "a search of a defect's sites and shapes, with the learned potential PET-MAD, 2 runs (576 atoms): 512 to 698 s each on 16 vCPUs (AMD EPYC 9755).", "r²SCAN relaxation of the defect in the dipole's cell, with a search for lower electronic states, in our DFT code, 8 runs (576 atoms): 15 to 44 s each on one H100.", "relaxations with a learned potential, and not DFT, 8 runs (576 atoms): 5 to 18 s each on one shared H100.", "r²SCAN relaxation of the host after the guest has left, in the dipole's cell, with a search for lower electronic states, in our DFT code, 2 runs (576 atoms): 16 to 23 s each on one H100.", "HSE06 single point of the defect in the dipole's cell, with a search for lower electronic states, in our DFT code (576 atoms): 23 s on one H100.", "HSE06 single point of the host alone in the dipole's cell, with a search for lower electronic states, in our DFT code (576 atoms): 22 s on one H100.", "r²SCAN relaxation of carriers that the clean core traps, in the dipole's cell, with a search for lower electronic states, in our DFT code, 8 runs (576 atoms): 23 to 86 s each on one H100.", "HSE06 single point of carriers that the clean core traps, in the dipole's cell, with a search for lower electronic states, in our DFT code (576 atoms): 24 s on one H100.", "dielectric-dependent r²SCAN hybrid single point of the defect in the dipole's cell, with a search for lower electronic states, in our DFT code (576 atoms): 29 s on one H100.", "dielectric-dependent r²SCAN hybrid single point of the host alone in the dipole's cell, with a search for lower electronic states, in our DFT code (576 atoms): 36 s on one H100.", "r²SCAN relaxation of the host alone in the perfect supercell, with a search for lower electronic states, in our DFT code (576 atoms): 13 s on one H100.", "r²SCAN relaxation of the defect in the perfect supercell, with a search for lower electronic states, in our DFT code, 5 runs (576 atoms): 14 to 88 s each on one H100.", "HSE06 single point of the defect in the perfect supercell, with a search for lower electronic states, in our DFT code, 4 runs (576 atoms): 23 to 30 s each on one H100.", "HSE06 single point of the host alone in the perfect supercell, with a search for lower electronic states, in our DFT code (576 atoms): 31 s on one H100.", "dielectric-dependent r²SCAN hybrid single point of the defect in the perfect supercell, with a search for lower electronic states, in our DFT code (576 atoms): 29 s on one H100.", "dielectric-dependent r²SCAN hybrid single point of the host alone in the perfect supercell, with a search for lower electronic states, in our DFT code (576 atoms): 41 s on one H100."]}